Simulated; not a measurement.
{"formula": "Na6MoBr12", "space_group": "R-3", "property": "band gap", "method": {"name": "HSE06, without phonons or spin–orbit coupling, but for the values that name the coupling", "program": "dft", "known_error": "We have no test on such crystals, and in our tests on other compounds of early transition metals HSE06 was usually wider than the measured gap, mostly an edge of absorption, by 0.4 to 1.0 eV."}, "notes": ["The change that spin–orbit coupling makes to the gap is from HSE06 made self-consistent with it.", "Coordinates of k are in the reciprocal axes of the conventional cell."], "values": {"band_gap_eV": 1.32, "gap_type": "indirect", "valence_top_at": "Γ", "conduction_bottom_at": "zone-boundary point k = (0.5, 0, 0.5)", "least_direct_gap_eV": 1.38, "least_direct_gap_at": "Γ", "band_gap_with_spin_orbit_eV": 1.16, "least_direct_gap_with_spin_orbit_eV": 1.19}, "structure": {"cell": {"a": 12.857, "c": 11.906}, "sites": [["Na", "18f", 0.0043, 0.2248, 0.3884], ["Mo", "3a", 0, 0, 0], ["Br", "18f", 0.0083, 0.2195, 0.629], ["Br", "18f", 0.0101, 0.1616, 0.1199]], "relaxed_in": "r²SCAN+rVV10", "starting_structure": "a calculated one from the Alexandria database"}, "ground_state": {"method": "r²SCAN+rVV10", "program": "dft", "energy_above_hull_meV_per_atom": 88, "band_gap_eV": 0.89, "magnetic_order": "none"}, "run_times": {"this_property": ["HSE06 single point with band energies (19 atoms, 54 k-points, bands at 3 k-points): 44 s on 32 vCPUs (Intel Xeon).", "HSE06 single point with band energies (19 atoms, 2×2×2 k-mesh, bands at 1 k-point): 15 s on 16 vCPUs (Intel Xeon).", "HSE06 single point (19 atoms, 54 k-points): 15 s on 32 vCPUs (AMD EPYC).", "HSE06 single point (19 atoms, 2×2×2 k-mesh): 15 s on 16 vCPUs (Intel Xeon).", "r²SCAN+SOC single point with band energies (19 atoms, 3×3×3 k-mesh, with a search for the band edges over many further k-points): 19 s on 16 vCPUs (Intel Xeon).", "HSE06+SOC single point (19 atoms, 2×2×2 k-mesh): 54 s on 16 vCPUs (Intel Xeon).", "r²SCAN single point (19 atoms, 3×3×3 k-mesh): 10 s on 4 vCPUs (Intel Xeon).", "r²SCAN single point (19 atoms, 100 k-points): 18 s on 16 vCPUs (Intel Xeon).", "r²SCAN single point with band energies, 3 runs (19 atoms, 54 k-points): from 10 s (bands at 15 k-points) to 16 s (bands at 62 k-points) on 16 vCPUs (Intel Xeon), summing to 39 s.", "Together these used 75 vCPU-minutes."]}}